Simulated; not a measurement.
{"formula": "Bi2TeO6", "space_group": "P2_1/c", "property": "point defect", "of": {"defect": "Cl on O's site", "site": ["O", "4e", 0.2648, 0.7799, 0.0977]}, "method": {"name": "r²SCAN supercell at one k-point, searched from several starting structures in PBEsol, corrected for its size, and set against HSE06's band edges", "program": "VASP 6.6.1, with our DFT code for the band edges and the permittivity, and pydefect 0.10.1 for the correction"}, "notes": ["Only the nearest neighbours are listed, so longer bonds may be left out. In such a compound of Bi, HSE06's gap may be too wide as well as too narrow, and the levels' depths err with it. The edges' error also passes into the formation energies of charged states, and of those with a shallow or localised carrier.", "The remaining notes are on the crystal's structure and ground state.", "With spin–orbit coupling a gap in r²SCAN is usually too narrow, so it needn't be nearer the real one than the gap without."], "caution": "Some of these results are doubtful; see the notes after them.", "values": {"host_band_gap_eV": 4.92, "stable_charges": [1, -1], "transition_levels": [{"charges": "+1/-1", "above_valence_band_eV": 2.98, "below_conduction_band_eV": 1.93}], "formation_energy_with_fermi_level_at_valence_band_top_eV": {"+1": -0.08, "0": 3.09, "-1": 5.88}, "formation_energy_with_fermi_level_in_mid_gap_eV": 2.37, "growth_for_these_energies": {"chemical_potentials_from_elements_at_0_K_eV": {"Cl": -1.2, "O": -0.13}, "in_equilibrium_with": ["Cl₂ gas at 1000 K and 1 bar", "solid TeO₃ from the Materials Project", "solid Bi₆Te₂O₁₅", "solid BiTeO₄ from the Materials Project"]}, "capture_of_a_carrier": {"charge_before": -1, "captures": "hole", "zero_phonon_line_eV": 2.79, "relaxation_energy_eV": 1.17, "mean_phonon_energy_meV": 47, "huang_rhys_factor": 25.0, "classical_barrier_to_nonradiative_capture_eV": 0.56, "emission_peak_if_radiative_eV": 1.62, "emission_width_at_300_K_eV": 0.65}}, "structure": {"cell": {"a": 5.453, "b": 6.813, "c": 9.426, "beta": 123.48}, "sites": [["Bi", "4e", 0.2901, 0.1055, 0.7693], ["Te", "2a", 0, 0, 0], ["O", "4e", 0.1354, 0.0913, 0.2248], ["O", "4e", 0.2648, 0.7799, 0.0977], ["O", "4e", 0.3117, 0.1455, 0.0067]], "relaxed_in": "r²SCAN", "starting_structure": "a calculated one from the Open Quantum Materials Database"}, "ground_state": {"method": "r²SCAN", "program": "our DFT code", "energy_above_hull_meV_per_atom": 27, "magnetic_order": "none"}, "notes_on_the_results": {"notes": ["Charges from +1 to −1 were calculated, in a supercell of 72 atoms whose images lie 10.9 Å apart. There, at one mean-value k-point, away from Γ, VASP relaxed 14 defect structures with PBEsol, and then, with r²SCAN, the best at each charge that the defect held. A relaxation stops, often at its first step in the second functional, once it is predicted to gain under 4 meV more in the first or 8 meV in the second, and that gain is counted. One that runs out of steps may have up to 50 meV left. The size correction (after Kumagai and Oba) uses a static permittivity of 11.3 to 17.4 by axis. Of three sites it is on the one that is lowest at a charge of +1, by 0.09 and 0.48 eV in PBEsol. Its other charges were started only there, and on another site its levels may differ.", "Aligned by the mean electrostatic potential, HSE06's valence-band top lies 0.60 eV below r²SCAN's, and its conduction-band bottom 0.28 eV above r²SCAN's, whose gap is 4.04 eV with the supercell's settings. These values leave out spin–orbit coupling, which narrows the ground state's gap by 0.40 eV. Unless it is said below, a deep level stays put while those edges move, so its depth changes by that edge's shift.", "The level (+1/−1) takes more than one electron at once (negative U), and there the charge 0 lies 0.19 eV higher.", "At a charge of +1, it has 1 Te at 2.58 Å, 3 Bi at 2.78 to 3.09 Å and 5 O at 2.96 to 3.06 Å, where O had 1 Te at 1.93 Å, 2 Bi at 2.17 to 3.05 Å and 5 O at 2.69 to 3.02 Å, and lies 0.6 Å off the site. At a charge of −1, it has 3 Bi at 2.82 to 3.06 Å, 5 O at 2.87 to 3.34 Å and 1 Te at 3.16 Å, where O had 1 Te at 1.93 Å, 1 Bi at 2.17 Å and 3 O at 2.73 to 3.02 Å, and lies 1.5 Å off the site.", "By these energies the crystal can't form from O₂ at 1000 K and 1 bar (−1.10 eV for O), so, of the growths that its competing phases allow, the one that needs the least of that gas is taken, whether or not it is the best. These energies put the crystal 3 meV per atom above its competing phases of other formulas, which is within the functional's error, so it is taken as level with them, which narrows the chemical potentials' range or fixes them.", "At a charge of −1 the defect can capture a hole from the valence-band top, which frees 2.79 eV. The atoms then move, by 6.1 amu^½ Å in mass-weighted distance, and give 1.17 eV to phonons, so the emission peaks at 1.62 eV. Of that relaxation, 0.31 eV is the correction for the cell's size, mostly for the ions' polarisation beyond it. The motion and its forces are only those within the cell. By the forces that set off that motion, the phonons' mean energy is 47 meV, and so the Huang–Rhys factor is 25. That makes the band 0.55 eV wide at half its height in the cold, and 0.65 eV at 300 K. The two states' parabolas cross 0.56 eV up, which is the classical barrier to capture without light. Any error in HSE06's gap passes into these energies. This capture is at the level (0/−1), 2.79 eV above the valence-band top and 2.12 eV below the conduction-band bottom. That isn't among the levels above, since the state at a charge of 0 misses being stable by 0.19 eV where it comes nearest. In that state, with one unpaired electron and 87% of the atoms' spin on one Te and four O, it has 3 Bi at 2.81 to 3.03 Å, 1 Te at 2.91 Å and 5 O at 2.92 to 3.41 Å, where O had 1 Te at 1.93 Å, 2 Bi at 2.17 to 3.05 Å and 4 O at 2.69 to 3.02 Å, and lies 1.1 Å off the site. Stiff modes rule the phonons' mean energy, so the Huang–Rhys factor is a lower bound. The hole is taken from its band's edge, though by this method it first traps itself in this crystal, by 0.76 eV, which would lower the zero-phonon line by as much. In our tests in GaN, this method's emission peaks were 0.15 to 0.9 eV too low.", "With the Fermi level less than 0.08 eV above the valence-band top its energy is below zero, so it would form until it had pushed the Fermi level back.", "The remaining notes are on the crystal's structure and ground state.", "The crystal's relaxation moved far from the starting structure.", "The crystal lies 27 meV per atom above another structure of this formula, one from our own calculations in space group P2_1/c too but with its atoms arranged differently.", "Another structure of this formula, one from the Materials Project in space group Cmce, lies 19 meV per atom below the crystal.", "Without spin–orbit coupling, a wide gap in r²SCAN of an oxide of Bi is typically within about 10% of the measured edge of absorption."], "on_the_method": {"known_error": "Twenty donors' levels were 0.15 eV from measured ones on average, but the seven deeper than 0.1 eV were 0.4 off and the worst 1.4; formation energies were 0.5 eV off for Schottky and Frenkel pairs, nearly all in halides, and a like calculation of neutral oxygen vacancies was 0.8 eV off."}}, "run_times": {"this_property": ["Our DFT code, r²SCAN single point (18 atoms, 36 k-points): 10 s on 4 vCPUs (AMD EPYC).", "Our DFT code, HSE06 single point with band energies (18 atoms, 24 k-points, bands at 3 k-points): 87 s on 16 vCPUs (AMD EPYC).", "Our DFT code, r²SCAN single point with band energies (18 atoms, 72 k-points, bands at 4 k-points): 21 s on 4 vCPUs (AMD EPYC).", "Our DFT code, r²SCAN DFPT Γ-point phonons, permittivity and Born charges with their ground state (18 atoms, 36 k-points, further k-points of its own for the field's response): 46 s on 16 vCPUs (AMD EPYC).", "pydefect, finite-size charge corrections, 14 runs: 2 to 3 s each on 4 vCPUs (AMD EPYC), summing to 32 s.", "Its runs, timed or not, include those on the perfect crystal, and any on an element, but not those behind its hull of competing phases."]}}